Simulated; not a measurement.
{"formula": "HgAsP", "space_group": "R3m", "property": "surface energy and band edges", "of": {"face": "(0 0 0 1)", "terminations": ["Hg, with P at 3.00 Å beneath it as cut", "As, with P at 1.31 Å beneath it as cut"]}, "method": {"name": "r²SCAN+rVV10 on a slab", "program": "dft"}, "notes": ["The cut breaks no bond between nearest neighbours.", "The slab's two sides differ, so its energy and stress are their means, and any pair of numbers is in the order of the terminations.", "The slab is bare and stoichiometric. A learned potential (PET-OMat) chose its cut.", "The values leave out spin–orbit coupling.", "The remaining notes are on the crystal's structure and ground state.", "Without spin–orbit coupling, a narrow gap in r²SCAN+rVV10 of a compound of Sb, Te, Hg or Tl can be too wide as well as too narrow."], "caution": "Some of these results are doubtful; see the notes after them.", "values": {"mean_surface_energy_J_per_m2": null, "ionisation_energy_eV": null, "electron_affinity_eV": null}, "structure": {"cell": {"a": 3.413, "c": 22.104}, "sites": [["Hg", "3a", 0, 0, 0], ["As", "3a", 0, 0, 0.1948], ["P", "3a", 0, 0, 0.4689]], "relaxed_in": "r²SCAN+rVV10", "starting_structure": "a calculated one from the Alexandria database", "slab": {"atoms": 9, "thickness_A": 22.1, "surface_cell": {"a": 3.41, "b": 3.41, "gamma": 60.0}}}, "ground_state": {"method": "r²SCAN+rVV10", "program": "dft", "energy_above_hull_meV_per_atom": 63, "magnetic_order": "none"}, "notes_on_the_results": {"notes": ["As cut, the slab seems to have an electric field inside, from a polar cut or from charge that passes between its sides, and it wasn't relaxed. Another termination of this face needn't have one. Such a field tilts a slab's levels, and makes its energy depend on its thickness. So its figures are unreliable, and none is given as a value.", "The remaining notes are on the crystal's structure and ground state.", "The crystal's relaxation began in space group Cm with 3 atoms in the primitive cell, and ended within 0.03 Å of the higher symmetry of space group R3m."], "on_the_method": {"known_error": "None applies, since it gives no value."}}, "run_times": {"this_property": ["The learned potential PET-OMat, first guess at the structure, which DFT may not use (3 atoms): 10 s on 4 vCPUs (AMD EPYC).", "The learned potential PET-OMat, screening and relaxations of candidate slabs (at most 128 atoms, 12 faces): 1.7 min on 16 vCPUs (AMD EPYC).", "r²SCAN+rVV10 single point, 2 runs (9 atoms, 81 k-points, cell with vacuum): 23 to 26 s each on 4 vCPUs (AMD EPYC).", "r²SCAN+rVV10 single point (3 atoms, 405 k-points): 9 s on 4 vCPUs (AMD EPYC).", "r²SCAN+rVV10 single point with band energies, 2 runs (3 atoms, bands at 1 k-point): 10 s (200 k-points) and 13 s (300 k-points) on 4 vCPUs (AMD EPYC).", "HSE06 single point with band energies (3 atoms, 200 k-points, bands at 7 k-points): 30 s on 16 vCPUs (AMD EPYC).", "Together these used 42 vCPU-minutes.", "These runs were for 2 cuts of its faces together."]}}